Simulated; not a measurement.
{"formula": "MnPd9Sn2", "space_group": "P4/mmm", "property": "magnetic ground state among collinear orders", "method": {"name": "r²SCAN", "program": "dft", "known_error": "On metals of V to Ni other than oxides and halides in our tests, it told rightly whether a magnet has a net moment or is an antiferromagnet in 82 of 96, made strong magnets' net moments 14% too large on average, and gave moments to 13 of 22 that have no magnetic order. Its competing phases and elements may have used any of our builds. Put on one zero, their energies agreed within 0.13 meV per atom in nine of ten, but about one magnetic run in fifty ended in another state."}, "notes": ["The moments are spins alone, and a site's is that within a sphere whose radius is about 0.4 of its atom's shortest bond.", "A label such as Pd1 counts that element's sites, in the structure's order.", "The values with spin–orbit coupling rest on a further run, with no atom moved and the spins started along c. All the others leave it out.", "Moments that are too large can reverse the polarisation's sign, as they do in iron.", "In our tests r²SCAN made most magnetic metals' net moments too large, a few by over half. A weak moment can be several times too large, and even a large one may not be real."], "caution": "Some of these results are doubtful; see the notes after them.", "values": {"magnetic_order": "ferromagnetic", "kind_of_order_is_decided_in_this_method": true, "net_moment_μB_per_formula_unit": 4.87, "magnetisation_T": 0.3, "site_moments_μB": {"Mn": 4.21, "Pd1": 0.16, "Pd3": 0.04, "Pd4": 0.1}, "spin_polarisation_at_fermi_level_percent": -8, "with_spin_orbit": {"sizes_of_spin_moments_μB": {"Mn": 4.21}, "net_spin_moment_μB_per_formula_unit": 4.78}, "without_it_on_the_same_k_points": {"sizes_of_spin_moments_μB": {"Mn": 4.21}, "net_spin_moment_μB_per_formula_unit": 4.78}, "list_of_orders": [{"order": "parallel spins", "energy_meV_per_magnetic_atom": 0}, {"order": "spins opposed in none of the Mn–Mn pairs at 3.98 Å and all at 11.83 Å", "energy_meV_per_magnetic_atom": 1.1}, {"order": "spins opposed in 1/4 of the Mn–Mn pairs at 3.98 Å and none at 11.83 Å", "energy_meV_per_magnetic_atom": 27}, {"order": "spins opposed in all of the Mn–Mn pairs at 3.98 Å and none at 11.83 Å", "energy_meV_per_magnetic_atom": 41}]}, "structure": {"cell": {"a": 3.983, "c": 11.834}, "sites": [["Mn", "1a", 0, 0, 0], ["Pd", "1c", 0.5, 0.5, 0], ["Pd", "2e", 0, 0.5, 0.5], ["Pd", "2h", 0.5, 0.5, 0.3316], ["Pd", "4i", 0, 0.5, 0.162], ["Sn", "2g", 0, 0, 0.3291]], "relaxed_in": "r²SCAN", "starting_structure": "a calculated one from the Alexandria database"}, "ground_state": {"method": "r²SCAN", "program": "dft", "energy_above_hull_meV_per_atom": 14}, "notes_on_the_results": {"notes": ["By their coarse meshes of k-points, the list's energies can be several meV off.", "The polarisation is averaged over about 0.1 eV, and is negative since it favours the minority spin.", "This is the lowest state found from seven collinear starts. The list's distances and energies, per Mn, are from rougher runs with fewer k-points, on the structure relaxed from parallel spins. With the full k-points, and relaxed only where that promised a gain, the best other state lies 4.2 meV per Mn higher. The list leaves out further states, from +43 up."]}}